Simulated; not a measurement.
{"formula": "YbOs2Si2", "space_group": "I4/mmm", "property": "optical response and colour of a metal", "method": {"name": "r²SCAN", "program": "dft", "known_error": "In our tests on 21 metals, its reflectance near 633 nm missed the measured one by 4 percentage points in the median, but by 19 to 28 in copper, TiN and AuAl₂, and in an earlier test by 38 in VN."}, "notes": ["The spectrum is that of independent particles, without local fields or spin–orbit coupling. The free electrons' damping isn't calculated, but taken as 0.1 eV. The transitions between bands are smeared by 0.1 eV, and their lifetimes, which would smooth peaks and dips, are left out.", "A reflectance is a flat surface's at normal incidence, and the colour is that of its mirror reflection in daylight. They and ε are means over polarisations. The film is free-standing and has that mean ε, and the sunlight is AM1.5G. The sphere is far smaller than the wavelength, and a value for a range is a mean over photon energy.", "These are the figures of the magnetic order that is given, and can change much with that order. The plasma energy and colour can be far off if the moments are false. Correlation, which makes the electrons of a narrow f band heavier, is left out, so the real plasma energies are probably lower. r²SCAN misplaces the f levels of Yb, so the transitions from or to them are unreliable.", "The lowest plasmon is taken as the first energy at which ε₁ rises through zero with an ε₂ under 2, or under 5 if that zero is sharp. The strongest peak of energy loss can lie far higher. Over 8 eV ε₁ often grazes zero, so the plasmon can be many eV wide, and another zero could have counted. Its energy hasn't been tested against measurement.", "The remaining notes are on the crystal's structure and ground state.", "r²SCAN binds trivalent Yb too weakly, by about 0.6 eV for each Yb atom beyond its usual error, and divalent YbCl₂ by 0.4, in our tests against measurement. It also puts Yb's filled 4f levels too high, which narrows the gap of a compound of divalent Yb or closes it."], "caution": "The crystal's structure or ground state is in some doubt; see the notes after the results.", "structure": {"cell": {"a": 4.154, "c": 9.635}, "sites": [["Yb", "2a", 0, 0, 0], ["Os", "4d", 0, 0.5, 0.25], ["Si", "4e", 0, 0, 0.3706]], "relaxed_in": "r²SCAN", "starting_structure": "a calculated one from the Materials Project"}, "values": {"unscreened_plasma_energy_of_free_electrons_eV": 3.23, "least_unscreened_plasma_energy_over_polarisations_eV": 2.41, "polarisation_of_plasmon_and_onset": "across c", "lowest_plasmon_eV": 20.9, "interband_onset_eV": null, "reflectance_percent": {"450 nm": 35, "550 nm": 37, "633 nm": 44, "650 nm": 44}, "permittivity_at_633_nm": {"ε1": 0.1, "ε2": 12}, "interband_ε2": {"0.5 eV": 79, "0.75 eV": 45, "1 eV": 24, "1.25 eV": 17, "1.5 eV": 14, "2 eV": 11, "3 eV": 10, "5 eV": 8.9}, "colour_CIELAB": {"L*": 68, "a*": 5, "b*": 3, "C*": 6}, "sunlight_absorbed_by_an_opaque_piece_percent": 48, "daylight_through_a_10_nm_film_percent": 43, "width_of_hyperbolic_range_eV": 0.0, "absorption_of_a_small_sphere_in_water_um2_per_um3": {"400 to 700 nm": 19, "700 to 1350 nm": 8.8}, "mean_interband_ε2_from_800_to_2500_nm": 31}, "ground_state": {"method": "r²SCAN", "program": "dft", "energy_above_hull_meV_per_atom": 0, "magnetic_order": "antiferromagnetic", "kind_of_order_is_decided_in_this_method": false}, "notes_on_the_results": {"notes": ["The free electrons' plasma energy is 3.23 eV (3.6 across c and 2.4 along c). The plasmon is given for light polarised across c, where the crystal conducts best. That polarisation's ε₁ first rises through zero at 1.79 eV, but with an ε₂ of 11 that is too damped to count as a plasmon. The lowest zero that is sharp, or has little loss, is the plasmon at 20.90 eV.", "For light polarised across c, the ε₂ of the transitions between bands is already over 1 at 0.3 eV, the lowest energy that is looked at, so no onset is given. A clear window, in which it stays under 1 just above the plasmon, is looked for only where the plasmon lies under 5 eV.", "At 633 nm, by axis, ε is 0.81 + 11i across c and −1.3 + 13i along c. Depending on the polarisation, it reflects 42% across c and 49% along c, a contrast of 8 points by the unrounded values.", "The absorption of a small sphere of it in water has no strong, clear peak between 0.5 and 5 eV, but rises to 40 μm² per μm³ by 5 eV. The sphere's plasmon needs ε₁ near −3.5 and a small ε₂.", "From 1.78 eV to 2.39 eV, ε₁ is negative for one polarisation and positive for another, and that is the widest of several such stretches. But to count as hyperbolic it has to be larger in size than ε₂ in both, and no such range is 0.05 eV wide. Within that stretch it comes nearest at 2.08 eV, where ε is 1.6 + 9.4i across c and −2.2 + 11i along c.", "The remaining notes are on the crystal's structure and ground state.", "The magnetic order is undecided, since the lowest states are too close to rank with confidence. DFT often gives a metal weak moments that the real one lacks, so this one's may not be real.", "Spin–orbit coupling takes the ground state's density of states at the Fermi level from 1.11 to 1.52 per eV per atom. So large a change may come from a sharp peak, and is then unreliable.", "Spin–orbit coupling takes the ground state's largest spin moment from 0.32 to 0.21 μB."]}, "run_times": {"this_property": ["r²SCAN single point with independent-particle optics, with its SCF unconverged (10 atoms, 576 k-points, 80 empty bands, spin-polarised): 3.4 min on 16 vCPUs (AMD EPYC).", "r²SCAN single point with independent-particle optics (10 atoms, 576 k-points, 80 empty bands, spin-polarised): 40 min on 32 vCPUs (AMD EPYC).", "Together these used 22 vCPU-hours."]}}